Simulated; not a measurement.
{"formula": "Pb2Bi2Te4S", "space_group": "P-3m1", "property": "relaxed structure and formation energy", "method": {"name": "r²SCAN+rVV10", "program": "dft", "known_error": "On layered crystals in our tests, it missed measured formation enthalpies by 0.08 eV per atom and volumes by 1.9% on average. Its competing phases and elements may have used any of our builds. Put on one zero, their energies agreed within 0.13 meV per atom in nine of ten, but about one magnetic run in fifty ended in another state."}, "notes": ["A learned potential took the relaxation's first steps, and DFT finished it. No distortion of lower symmetry was looked for, except any that an order of spins or orbitals brings, so the crystal may be unstable against one.", "The values with spin–orbit coupling rest on a further run, with no atom moved. All the others leave it out. In our tests on four compounds of Pb, formation energies lay 0.12 eV per atom below measured enthalpies on average without the coupling, and 0.03 below with it.", "The hull is built from a list of measured and predicted phases of these elements, in the same method. Most of those were relaxed by a learned potential and then loosely by DFT, which in a few left the potential's cell as it was.", "Without spin–orbit coupling, which lowers free atoms of Tl, Pb, Bi and Po, the cohesive energy is too high.", "A label such as Te1 counts that element's sites, in the structure's order.", "The formation energy is relative to fcc Pb, rhombohedral Bi, trigonal Te and orthorhombic S₈.", "Our list of phases has no other structure of this formula, so none was compared.", "Its two gaps alone don't show whether spin–orbit coupling has inverted the bands.", "Without spin–orbit coupling, the gap in r²SCAN+rVV10 of a compound of Pb, Bi or Po can be far wider than the real one, as it is in PbTe and Bi₂Te₃.", "With spin–orbit coupling a gap in r²SCAN+rVV10 is usually too narrow, unless the bands are inverted, so it needn't be nearer the real one than the gap without."], "structure": {"cell": {"a": 4.394, "c": 17.651}, "sites": [["Pb", "2d", "1/3", "2/3", 0.0914], ["Bi", "2c", 0, 0, 0.3189], ["Te", "2d", "1/3", "2/3", 0.4154], ["Te", "2d", "1/3", "2/3", 0.797], ["S", "1a", 0, 0, 0]], "relaxed_in": "r²SCAN+rVV10", "before_relaxation": {"source": "a calculated one, made by putting other elements into a structure from the Materials Project or the Crystallography Open Database and relaxing it with the learned potential PET-OMat", "space_group": "P-3m1", "cell": {"a": 4.467, "c": 17.862}, "sites": [["Pb", "2d", "1/3", "2/3", 0.0911], ["Bi", "2c", 0, 0, 0.3155], ["Te", "2d", "1/3", "2/3", 0.4099], ["Te", "2d", "1/3", "2/3", 0.7986], ["S", "1a", 0, 0, 0]]}}, "values": {"formation_energy_eV_per_atom": -0.399, "energy_above_hull_meV_per_atom": 10, "cohesive_energy_eV_per_atom": 3.11, "band_gap_eV": 0.79, "gap_is_direct": true, "least_direct_gap_eV": 0.79, "density_g_per_cm3": 7.73, "volume_Å3_per_atom": 32.8, "magnetic_order": "none", "formation_energy_with_spin_orbit_eV_per_atom": -0.308, "band_gap_with_spin_orbit_eV": 0.09, "least_direct_gap_with_spin_orbit_eV": 0.12, "dimensions_of_bonding": 2, "is_polar": false, "nearest_neighbours_Å": {"Pb–S": 3.01, "Bi–Te": 3.05, "Pb–Te": 3.21}, "neighbours": {"Pb": "3 S at 3.01 Å and 3 Te at 3.21 Å [PbS₃Te₃ octahedron, angles 86 to 94°]", "Bi": "6 Te (3 at 3.05 and 3 at 3.26 Å) [BiTe₆ octahedron, angles 85 to 92°]", "Te1": "3 Bi at 3.05 Å", "Te2": "3 Pb at 3.21 Å and 3 Bi at 3.26 Å", "S": "6 Pb at 3.01 Å"}, "lowest_mixture_of_other_formulas": [{"formula": "PbBi2Te4", "space_group": "R-3m", "share_of_atoms": 0.778, "formation_energy_eV_per_atom": -0.334, "structure_is_from": "the Materials Project"}, {"formula": "PbS", "space_group": "Fm-3m", "share_of_atoms": 0.222, "formation_energy_eV_per_atom": -0.671, "structure_is_from": "the Materials Project"}], "energy_above_that_mixture_meV_per_atom": 10}, "notes_on_the_results": {"notes": ["Through its 3 Te and 3 S, Pb shares edges with 9 Pb and 3 Bi, and corners with 3 Pb (Pb–S–Pb 180°) and 3 Bi. Through its 6 Te, Bi shares edges with 3 Pb and 6 Bi, and corners with 3 Pb.", "The strongest bonds, judged by their lengths, form layers, and the shortest contact between those is Te–Te at 3.92 Å.", "No moments survive from a start with parallel spins.", "The band gap is direct, at Γ."]}, "run_times": {"relaxation_and_ground_state": ["r²SCAN+rVV10 single point (9 atoms, 36 k-points, spin-polarised): 10 s on 4 vCPUs (AMD EPYC).", "r²SCAN+rVV10 relaxation (9 atoms, 98 k-points, 7 steps): 26 s on 4 vCPUs (Intel Xeon 6975P-C).", "r²SCAN+rVV10 relaxation (9 atoms, 225 k-points, 2 steps): 10 s on 16 vCPUs (AMD EPYC).", "r²SCAN+rVV10 single point with band energies, 2 runs (9 atoms, 98 k-points): 16 s (bands at 25 k-points) and 26 s (bands at 71 k-points) on 4 vCPUs (Intel Xeon 6975P-C).", "r²SCAN+rVV10 single point (9 atoms, 72 k-points): 9 s on 4 vCPUs (Intel Xeon 6975P-C).", "r²SCAN+rVV10+SOC single point with band energies (9 atoms, 72 k-points, bands at 8 k-points): 20 s on 4 vCPUs (AMD EPYC 9R45).", "r²SCAN+rVV10+SOC single point with band energies (9 atoms, 72 k-points, with a search for the band edges over many further k-points): 12 s on 16 vCPUs (AMD EPYC).", "Together these used 13 vCPU-minutes."]}}